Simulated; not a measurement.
{"material": "amorphous HfO₂", "defect": "interstitial Ca", "method": "These results are calculated by density functional theory, in the hybrid HSE06 unless a key names another functional. The film is modelled by 6 periodic cells, with no surface, which were chosen from 12 for a low energy and a wide gap. First the learned potential PET-MAD-S 1.6 quenched them from the melt at about 70 K/ps, with springs to keep hot anions from pairing. r²SCAN then aged each by keeping whichever of over 100 local disturbances lowered it, and r²SCAN+rVV10 relaxed it to zero stress. Plain r²SCAN then relaxed its atoms once more. Each site is a random hollow of a cell. The film only relaxes about the defect, and isn't melted or annealed with it, so an impurity that was there during growth may be bonded otherwise. The search can move the defect by a bond or more, and to another place at each charge. Our plane-wave PAW DFT code relaxed each charge at fixed volume and spin, first in r²SCAN (500 eV) from distorted starts and from the neighbouring charges' structures, and then in HSE06 (450 eV) from the best of those, at Γ. Spin–orbit coupling and zero-point motion are left out. Charged cells have Kumagai and Oba's correction, and vertical levels that of Gake et al., both in our own code, with the film's dielectric constants from perturbation theory in r²SCAN, at Γ in one to three of its cells. A carrier that is trapped away from the defect gets a point charge of its own, even in a neutral cell. Where such a neutral has one pair and no spin, the defect's point charge is shifted by the dipole of the ions' moves. With a distant carrier the correction is rough, and can be off by more than the error stated below.", "known_error": "In our tests, mostly on vacancies, H and main-group guests in oxides and nitrides, a site's thermodynamic level in HSE06 moved by 0.05 eV in VASP at the same structures (root mean square), by 0.2 in a cell four times as large, and by 0.2 with 60% more starts, which moved a mean of six sites by 0.1. Most hardly moved, and a few by 1 eV or more. Those starts moved HSE06's vertical levels by 0.4 eV, and formation energies in both HSE06 and r²SCAN by 0.2, apart from two sites in Si₃N₄. Where we compared them, HSE06's gaps of such cells lay from about 1.5 eV under measured ones (SiO₂ and AlN) to about 1 over (Nb₂O₅), so whether a level near an edge is in a real film's gap isn't settled.", "check_against_measurements": "In HSE06, eleven vertical levels in amorphous oxides were 0.9 eV from measured absorption, photoemission and detrapping energies (root mean square), which misses our bar of 0.6, though an absorption also has the attraction that these leave out. The error in a change was 1.2 eV, against 2.1 for predicting none. HSE06's thermodynamic levels in two silicate glasses failed against redox potentials in melts: under 80% of pairs were in order, and changes were worse than predicting none. A melt compensates each charge and these cells don't, and the errors follow the defect's charge, by about 1 eV for each unit.", "definitions": "A level is the Fermi level at which two relaxed charges are equal in energy, whatever barrier lies between them. A vertical level keeps the atoms of its first charge, and has no attraction between electron and hole. Each method's edges are its own highest filled and lowest empty levels of the same cell with nothing added. They can be tail states, and they and the film's own traps can lie on the miscoordinated atoms that a fast quench leaves. U is the level at which a charge gains an electron less that at which it loses one. It is given only at sites where every carrier is on or beside the defect, and the spin on the Ca changes in both steps with no bond between anions made or broken, so its mean needn't be the difference of the mean levels. A carrier counts as spread if under about half of it lies in a sphere of 15 atoms' volume. So small a cell can't hold a shallow, hydrogen-like state. A state with no unpaired electron is spin-restricted. Each method has its own state of each charge, which is the lowest that it found before any correction, except that one with a spread carrier has to be 0.7 eV lower to count, and one with a carrier trapped elsewhere 0.5 eV. Charges that weren't tried can be lower, as the film itself can trap further carriers. A bond is any contact within 0.45 Å of the covalent radii's sum that no third atom bridges at over 80°. But two cations, or two anions, that have two N or O neighbours in common count as bonded only if they share a filled orbital near the gap. Formation energies have the Fermi level at the method's own valence edge, and exchange atoms with fcc Ca. They leave out what the glass itself gained, where undoing the defect shows a gain. If the Ca held all the change, its formal valence would be the charge. An atom's spin or share is that in its Voronoi cell. Where a state lists contacts between the film's cations, two that have an N or O neighbour in common appear only if they share a filled orbital near the gap. A real bond can be missing from that list.", "charges_tried": ["+2", "+1", "0"], "site": "2 of 6", "place_angstrom": [0.16, 9.49, 2.97], "the_host_cells_atoms_by_number_of_bonds_in_r2scan": {"Hf": {"6": 9, "7": 20, "8": 6, "9": 1}, "O": {"2": 1, "3": 37, "4": 32, "5": 2}}, "structure_before_relaxing_made_from_the_r2scan_host": {"lattice_angstrom": [[10.716, 0.198, -0.135], [0.195, 10.856, 0.181], [-0.131, 0.181, 10.721]], "positions_angstrom": {"Hf1": [1.67, 3.96, 5.41], "Hf2": [6.84, 9.04, 3.73], "Hf3": [1.4, 0.49, 5.13], "Hf4": [10.37, 1.7, 2.47], "Hf5": [6.75, 5.89, 2.44], "Hf6": [5.94, 1.47, 8.75], "Hf7": [9.3, 11.17, 10.78], "Hf8": [10.06, 5.91, 7.61], "Hf9": [9.34, 3.9, 4.69], "Hf10": [2.89, 4.46, 9.14], "Hf11": [5.9, 4.32, 7.35], "Hf12": [5.94, 4.17, 10.67], "Hf13": [2.96, 1.64, 7.52], "Hf14": [10.06, 9.2, 4.92], "Hf15": [5.26, 6.97, 9.06], "Hf16": [3.14, 9.58, 9.57], "Hf17": [7.66, 6.71, 5.67], "Hf18": [6.6, 9.41, 0.5], "Hf19": [2.44, 4.19, 1.81], "Hf20": [4.82, 9.37, 6.46], "Hf21": [9.97, 4.2, 0.06], "Hf22": [1.61, 8.99, 2.24], "Hf23": [10.19, 6.52, 2.88], "Hf24": [7.77, 9.19, 8.01], "Hf25": [6.88, 1.93, 2.2], "Hf26": [0.23, 10.12, 8.13], "Hf27": [4.4, 6.13, 4.87], "Hf28": [4.11, 7.13, 1.28], "Hf29": [2.0, 7.46, 6.84], "Hf30": [1.72, 1.21, 0.14], "Hf31": [8.98, 7.84, 10.76], "Hf32": [9.47, 2.66, 7.6], "Hf33": [4.57, 2.64, 4.63], "Hf34": [1.31, 6.86, 10.36], "Hf35": [4.22, 10.75, 2.73], "Hf36": [7.54, 0.67, 5.51], "O37": [5.91, 6.32, 6.53], "O38": [1.08, 9.46, 6.24], "O39": [8.3, 10.36, 4.19], "O40": [10.89, 7.74, 1.1], "O41": [1.42, 5.94, 8.25], "O42": [3.9, 3.96, 0.49], "O43": [8.36, 4.91, 6.44], "O44": [4.77, 8.72, 10.52], "O45": [1.63, 2.27, 1.87], "O46": [2.92, 12.92, 5.52], "O47": [9.86, 4.17, 8.78], "O48": [5.77, 6.01, 0.48], "O49": [3.08, 4.05, 3.8], "O50": [10.38, 2.18, 0.23], "O51": [2.34, 2.45, 9.4], "O52": [8.77, 2.79, 3.06], "O53": [10.02, 6.48, 9.68], "O54": [5.26, 10.09, 4.49], "O55": [4.22, 5.5, 7.98], "O56": [8.57, 6.46, 1.55], "O57": [6.48, 1.84, 4.32], "O58": [3.57, 8.38, 7.98], "O59": [6.67, 10.97, 7.29], "O60": [7.33, 10.84, 9.79], "O61": [0.13, 5.08, 4.43], "O62": [7.0, 8.8, 5.87], "O63": [0.42, 2.4, 4.34], "O64": [8.83, 2.14, 5.75], "O65": [1.35, 4.74, 10.56], "O66": [10.68, 10.97, 4.02], "O67": [6.36, 8.0, 1.96], "O68": [7.37, 2.75, 7.96], "O69": [8.59, 9.35, 1.06], "O70": [3.64, 8.67, 2.54], "O71": [2.53, 3.62, 7.25], "O72": [4.54, 1.8, 2.78], "O73": [8.55, 0.98, 1.52], "O74": [10.65, 4.05, 6.44], "O75": [2.51, 5.83, 5.66], "O76": [3.22, 0.0, 0.67], "O77": [6.55, 5.36, 8.98], "O78": [4.63, 5.95, 2.85], "O79": [8.79, 7.82, 4.11], "O80": [1.26, 8.44, 8.75], "O81": [4.18, 0.38, 8.78], "O82": [0.54, 10.55, 1.32], "O83": [3.32, 10.74, 6.54], "O84": [2.19, -0.24, 3.37], "O85": [8.21, 5.38, 3.88], "O86": [5.37, 4.34, 5.25], "O87": [2.31, 6.24, 1.68], "O88": [6.34, 3.89, 2.11], "O89": [6.27, 7.04, 4.18], "O90": [4.9, 2.24, 6.76], "O91": [5.87, 8.63, 8.04], "O92": [10.81, 4.87, 1.8], "O93": [6.27, 1.91, 0.17], "O94": [0.72, 1.14, 7.0], "O95": [8.09, 4.01, 0.23], "O96": [6.27, 10.57, 2.16], "O97": [10.72, 7.36, 6.23], "O98": [2.37, 8.43, 0.4], "O99": [3.75, 7.97, 5.53], "O100": [9.25, 10.14, 6.7], "O101": [8.51, 7.34, 7.49], "O102": [0.61, 8.02, 3.7], "O103": [9.55, 9.42, 9.36], "O104": [4.92, 3.32, 8.99], "O105": [7.22, 8.08, 9.89], "O106": [3.35, 6.57, 10.04], "O107": [1.63, 10.9, 9.43], "O108": [9.58, 1.03, 8.72], "Ca109": [0.16, 9.49, 2.97]}}, "gap_in_hse06_ev": 5.43, "gap_in_r2scan_ev": 4.33, "levels": [{"charges": "+2/+1", "above_valence_edge_in_hse06_ev": 4.4, "below_conduction_edge_in_hse06_ev": 1.03, "above_valence_edge_in_r2scan_ev": 3.58, "notes_on_hse06": ["Here a carrier lies mainly on the film's atoms beyond the defect's first neighbours at charge +1, in a trap that the film has anyway or that the defect made."]}, {"charges": "+1/0", "above_valence_edge_in_hse06_ev": 4.56, "below_conduction_edge_in_hse06_ev": 0.87, "above_valence_edge_in_r2scan_ev": 3.81, "notes_on_hse06": ["Here a carrier lies mainly on the film's atoms beyond the defect's first neighbours at charge +1 and 0, in a trap that the film has anyway or that the defect made."]}], "states_in_hse06": [{"charge": "+2", "unpaired_electrons": 0, "lowest_of_the_charges_tried_at_fermi_levels": "below 4.40 eV", "correction_included_in_hse06_ev": 0.55, "bonds_of_the_added_Ca": "O at 2.13, O at 2.21, O at 2.25, O at 2.26, O at 2.26, O at 2.53, O at 2.74 Å", "unpaired_electrons_tried_in_either_method": [0], "starts": {"HSE06": 1, "r²SCAN": 10}, "largest_force_ev_per_angstrom": 0.012, "relaxed_positions_of_atoms_that_moved_over_0.15_angstrom": {"Hf2": [6.83, 9.13, 3.54], "Hf3": [1.21, 0.43, 5.18], "Hf4": [10.33, 2.55, 2.32], "Hf5": [6.85, 5.88, 2.31], "Hf6": [5.9, 1.44, 8.5], "Hf7": [8.57, 12.77, 10.47], "Hf9": [9.29, 4.11, 4.83], "Hf10": [2.73, 4.46, 9.28], "Hf11": [5.04, 4.35, 7.26], "Hf13": [2.82, 1.61, 7.64], "Hf14": [10.08, 8.83, 5.41], "Hf17": [7.4, 7.05, 5.98], "Hf18": [6.58, 9.51, 0.38], "Hf20": [4.79, 9.59, 6.46], "Hf21": [9.85, 4.64, -0.03], "Hf22": [1.71, 8.89, 2.35], "Hf24": [7.87, 9.43, 8.02], "Hf25": [6.89, 1.91, 2.54], "Hf26": [0.28, 10.13, 8.35], "Hf27": [4.46, 6.26, 4.77], "Hf29": [2.36, 7.28, 7.07], "Hf30": [1.33, 1.09, 0.07], "Hf31": [8.99, 8.04, 10.7], "Hf32": [9.8, 2.58, 7.6], "Hf33": [4.48, 2.47, 4.68], "Hf35": [4.09, 10.79, 2.65], "Hf36": [7.86, 0.63, 5.38], "O37": [5.8, 6.03, 6.37], "O38": [1.02, 9.49, 6.49], "O39": [7.81, 10.94, 3.65], "O41": [1.43, 5.87, 8.41], "O43": [8.55, 5.4, 6.3], "O46": [2.8, 12.9, 5.64], "O49": [2.93, 3.85, 3.71], "O50": [10.35, 2.61, 0.22], "O51": [2.0, 2.56, 9.36], "O52": [8.59, 2.93, 3.31], "O53": [10.02, 6.62, 9.6], "O55": [3.89, 5.86, 7.95], "O56": [8.7, 6.18, 1.17], "O57": [6.47, 1.98, 4.57], "O58": [3.9, 8.48, 8.12], "O59": [6.6, 10.91, 7.07], "O60": [7.28, 10.79, 9.59], "O62": [7.84, 9.23, 5.57], "O64": [8.79, 2.4, 5.91], "O65": [1.22, 4.85, 10.71], "O66": [10.2, 10.83, 4.68], "O68": [7.76, 2.31, 8.32], "O69": [8.36, 9.26, 1.17], "O71": [2.83, 3.71, 7.26], "O73": [8.67, 1.29, 1.53], "O75": [2.64, 5.81, 5.59], "O77": [6.21, 5.21, 8.81], "O78": [4.8, 5.88, 2.82], "O79": [8.87, 8.09, 3.72], "O80": [1.48, 8.44, 8.88], "O82": [0.7, 10.46, 1.45], "O84": [2.09, -0.3, 3.48], "O85": [8.36, 5.56, 3.66], "O86": [4.96, 4.27, 5.18], "O87": [2.34, 6.24, 1.83], "O88": [6.45, 3.88, 1.96], "O89": [6.3, 7.28, 4.3], "O91": [6.28, 8.23, 7.39], "O92": [10.6, 4.53, 1.94], "O93": [6.43, 1.81, -0.01], "O95": [8.09, 3.72, -0.09], "O96": [6.02, 10.49, 2.0], "O97": [11.15, 7.24, 6.25], "O98": [2.46, 8.39, 0.51], "O99": [3.81, 8.0, 5.67], "O100": [9.29, 10.62, 7.09], "O101": [8.96, 7.76, 7.2], "O104": [4.73, 3.21, 9.02], "O105": [7.21, 8.13, 9.71], "O107": [1.89, 11.0, 9.23], "O108": [10.04, 1.17, 9.17], "Ca109": [-1.07, 10.01, 2.71]}}, {"charge": "+1", "unpaired_electrons": 1, "carriers": "some trapped elsewhere in the film", "lowest_of_the_charges_tried_at_fermi_levels": "above 4.40 eV and below 4.56 eV", "correction_included_in_hse06_ev": 0.24, "bonds_of_the_added_Ca": "O at 2.15, O at 2.22, O at 2.26, O at 2.27, O at 2.27, O at 2.28, O at 2.79 Å", "atoms_with_most_spin": [{"atom": "Hf14", "spin": 0.31, "from_the_added_atom_angstrom": 3.2, "bonds": "O at 2.11, O at 2.12, O at 2.12, O at 2.20, O at 2.21, O at 2.43, O at 2.45, O at 2.67 Å"}, {"atom": "Hf23", "spin": 0.17, "from_the_added_atom_angstrom": 3.7, "bonds": "O at 2.04, O at 2.10, O at 2.17, O at 2.19, O at 2.29, O at 2.29, O at 2.42 Å"}, {"atom": "Hf17", "spin": 0.13, "from_the_added_atom_angstrom": 5.1, "bonds": "O at 1.97, O at 2.05, O at 2.06, O at 2.10, O at 2.27, O at 2.29, O at 2.49 Å"}], "other_minima": [{"uncorrected_energy_over_this_in_hse06_ev": 0.24, "unpaired_electrons": 1}], "unpaired_electrons_tried_in_either_method": [1], "starts": {"HSE06": 3, "r²SCAN": 22}, "largest_force_ev_per_angstrom": 0.023, "relaxed_positions_of_atoms_that_moved_over_0.15_angstrom": {"Hf2": [6.83, 9.14, 3.52], "Hf3": [1.18, 0.41, 5.19], "Hf4": [10.33, 2.57, 2.36], "Hf6": [5.91, 1.42, 8.49], "Hf7": [8.57, 12.76, 10.5], "Hf9": [9.3, 4.11, 4.9], "Hf10": [2.75, 4.44, 9.3], "Hf11": [5.06, 4.33, 7.27], "Hf13": [2.81, 1.59, 7.65], "Hf14": [10.08, 8.76, 5.38], "Hf17": [7.54, 6.95, 5.86], "Hf18": [6.56, 9.55, 0.35], "Hf20": [4.8, 9.57, 6.44], "Hf21": [9.86, 4.64, 0.01], "Hf22": [1.7, 8.88, 2.35], "Hf23": [10.04, 6.64, 3.02], "Hf24": [7.86, 9.35, 8.0], "Hf25": [6.9, 1.97, 2.6], "Hf26": [0.26, 10.1, 8.36], "Hf27": [4.49, 6.26, 4.8], "Hf29": [2.38, 7.27, 7.09], "Hf30": [1.32, 1.07, 0.08], "Hf31": [8.98, 8.05, 10.75], "Hf32": [9.81, 2.57, 7.64], "Hf33": [4.47, 2.42, 4.71], "Hf35": [4.08, 10.79, 2.67], "Hf36": [7.89, 0.61, 5.39], "O37": [5.93, 5.9, 6.27], "O38": [0.99, 9.47, 6.5], "O39": [7.77, 10.98, 3.66], "O41": [1.46, 5.85, 8.45], "O43": [8.57, 5.28, 6.43], "O46": [2.8, 12.88, 5.67], "O49": [2.89, 3.8, 3.69], "O50": [10.35, 2.6, 0.25], "O51": [2.01, 2.55, 9.39], "O52": [8.59, 3.03, 3.33], "O55": [3.94, 5.88, 7.89], "O56": [8.69, 6.17, 1.23], "O57": [6.49, 2.03, 4.62], "O58": [3.91, 8.49, 8.14], "O59": [6.59, 10.87, 7.02], "O60": [7.24, 10.75, 9.51], "O62": [7.91, 9.16, 5.52], "O64": [8.82, 2.36, 5.93], "O65": [1.23, 4.83, 10.72], "O66": [10.17, 10.84, 4.69], "O68": [7.77, 2.31, 8.35], "O69": [8.41, 9.46, 0.97], "O71": [2.85, 3.7, 7.29], "O72": [4.69, 1.76, 2.81], "O73": [8.67, 1.35, 1.58], "O74": [10.8, 4.09, 6.51], "O75": [2.63, 5.82, 5.57], "O77": [6.21, 5.22, 8.83], "O78": [4.81, 5.9, 2.85], "O79": [8.77, 8.27, 3.37], "O80": [1.49, 8.42, 8.9], "O82": [0.69, 10.43, 1.46], "O84": [2.07, -0.32, 3.49], "O85": [8.27, 5.67, 3.86], "O86": [4.8, 4.23, 5.21], "O88": [6.46, 3.91, 1.98], "O89": [6.25, 7.35, 4.3], "O91": [6.27, 8.17, 7.34], "O92": [10.62, 4.53, 1.96], "O93": [6.44, 1.78, -0.01], "O95": [8.09, 3.72, -0.07], "O96": [5.99, 10.47, 1.99], "O97": [11.19, 7.22, 6.33], "O98": [2.47, 8.37, 0.52], "O99": [3.81, 7.99, 5.68], "O100": [9.26, 10.61, 7.13], "O101": [8.94, 7.69, 7.24], "O102": [0.55, 8.1, 3.83], "O103": [9.6, 9.27, 9.28], "O104": [4.75, 3.21, 9.03], "O105": [7.21, 8.1, 9.71], "O107": [1.87, 10.98, 9.25], "O108": [10.04, 1.15, 9.2], "Ca109": [-1.11, 10.04, 2.71]}}, {"charge": "0", "unpaired_electrons": 0, "carriers": "some trapped elsewhere in the film", "lowest_of_the_charges_tried_at_fermi_levels": "above 4.56 eV", "correction_included_in_hse06_ev": 0.11, "bonds_of_the_added_Ca": "O at 2.18, O at 2.25, O at 2.25, O at 2.29, O at 2.29, O at 2.33, O at 2.60 Å", "trapped_pairs": [{"what": "a pair of electrons", "mainly_on": [{"atom": "Hf23", "share": 0.26, "from_the_added_atom_angstrom": 3.6, "bonds": "O at 2.06, O at 2.06, O at 2.13, O at 2.20, O at 2.41, O at 2.51, O at 2.62 Å"}, {"atom": "Hf14", "share": 0.22, "from_the_added_atom_angstrom": 3.3, "bonds": "O at 2.08, O at 2.11, O at 2.12, O at 2.18, O at 2.25, O at 2.39, O at 2.39 Å"}, {"atom": "Hf17", "share": 0.15, "from_the_added_atom_angstrom": 4.9, "bonds": "O at 2.05, O at 2.06, O at 2.08, O at 2.10, O at 2.20, O at 2.24, O at 2.80 Å"}]}], "other_minima": [{"uncorrected_energy_over_this_in_hse06_ev": 0.34, "unpaired_electrons": 2}, {"uncorrected_energy_over_this_in_hse06_ev": 0.56, "unpaired_electrons": 0, "carriers": "on or beside the defect"}], "unpaired_electrons_tried_in_either_method": [0, 2], "starts": {"HSE06": 3, "r²SCAN": 34}, "largest_force_ev_per_angstrom": 0.014, "relaxed_positions_of_atoms_that_moved_over_0.15_angstrom": {"Hf2": [6.74, 9.13, 3.44], "Hf3": [1.17, 0.41, 5.21], "Hf4": [10.36, 2.49, 2.34], "Hf5": [6.86, 6.01, 2.3], "Hf6": [5.91, 1.44, 8.43], "Hf7": [8.55, 12.62, 10.51], "Hf9": [9.36, 4.03, 4.89], "Hf10": [2.76, 4.45, 9.3], "Hf11": [5.12, 4.38, 7.26], "Hf13": [2.8, 1.6, 7.64], "Hf14": [10.09, 8.75, 5.49], "Hf17": [7.72, 6.83, 5.6], "Hf18": [6.5, 9.64, 0.27], "Hf20": [4.8, 9.58, 6.45], "Hf21": [9.83, 4.6, 0.03], "Hf23": [10.0, 6.69, 3.14], "Hf25": [6.91, 2.0, 2.6], "Hf26": [0.23, 10.05, 8.38], "Hf27": [4.52, 6.26, 4.78], "Hf29": [2.4, 7.25, 7.1], "Hf30": [1.33, 1.08, 0.07], "Hf31": [8.92, 8.07, 10.92], "Hf32": [9.81, 2.58, 7.66], "Hf33": [4.48, 2.44, 4.7], "Hf35": [4.05, 10.81, 2.67], "Hf36": [7.92, 0.57, 5.34], "O37": [5.97, 5.98, 6.25], "O38": [1.06, 9.47, 6.53], "O39": [7.73, 10.95, 3.62], "O41": [1.44, 5.84, 8.46], "O43": [8.6, 5.16, 6.42], "O45": [1.7, 2.19, 1.75], "O46": [2.8, 12.89, 5.67], "O49": [2.91, 3.8, 3.7], "O50": [10.34, 2.52, 0.21], "O51": [2.01, 2.55, 9.38], "O52": [8.61, 2.96, 3.35], "O53": [9.98, 6.62, 9.7], "O55": [3.95, 5.88, 7.9], "O56": [8.63, 6.04, 1.13], "O57": [6.5, 2.01, 4.61], "O58": [3.83, 8.5, 8.1], "O59": [6.64, 10.84, 6.93], "O60": [7.21, 10.75, 9.39], "O62": [7.95, 9.03, 5.26], "O64": [8.85, 2.29, 5.94], "O65": [1.21, 4.82, 10.72], "O66": [10.16, 10.84, 4.68], "O67": [6.26, 7.98, 1.74], "O68": [7.77, 2.31, 8.35], "O69": [8.39, 9.7, 0.79], "O71": [2.88, 3.71, 7.29], "O72": [4.69, 1.77, 2.81], "O73": [8.67, 1.34, 1.6], "O74": [10.84, 4.06, 6.53], "O75": [2.65, 5.83, 5.57], "O77": [6.25, 5.25, 8.83], "O78": [4.78, 5.9, 2.81], "O79": [8.54, 8.08, 2.75], "O80": [1.45, 8.41, 8.92], "O82": [0.66, 10.48, 1.49], "O84": [2.05, -0.3, 3.5], "O85": [8.24, 5.57, 3.87], "O86": [4.86, 4.25, 5.2], "O88": [6.48, 3.93, 1.97], "O89": [6.29, 7.28, 4.17], "O91": [6.18, 8.27, 7.44], "O92": [10.61, 4.43, 1.96], "O93": [6.42, 1.69, -0.03], "O95": [8.09, 3.6, -0.09], "O96": [5.93, 10.47, 1.96], "O97": [11.2, 7.24, 6.4], "O99": [3.83, 7.98, 5.66], "O100": [9.27, 10.38, 7.03], "O101": [8.85, 7.61, 7.19], "O102": [0.41, 8.21, 3.82], "O103": [9.57, 9.2, 9.3], "O104": [4.8, 3.24, 9.02], "O107": [1.85, 10.98, 9.24], "O108": [9.98, 1.08, 9.14], "Ca109": [-1.16, 9.97, 2.7]}}]}